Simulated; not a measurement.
{"material": "amorphous Ba₀.₆Ca₀.₄O₁ on GaN", "family": "amorphous insulators on GaN and silicon carbide", "design": {"channel": "GaN", "host": "Ba", "guest": "Ca", "share": 0.4, "nitrogen": 0}, "what": "one periodic stack of amorphous Ba₀.₆Ca₀.₄O₁ and GaN(0001), with two interfaces", "formula": "Ba30Ca20Ga120H18N120O59", "method": "Quenched from the melt with the learned potential PET-MAD, and partly relaxed in r²SCAN with the channel's inner planes held. The barriers use this stack's line-up, HSE06 edges for the channel, and dielectric-dependent PBE0 edges for the vibrating glass. The channel is two mirrored halves, whose backs are capped with hydrogen and face each other across a gap.", "check_against_measurements": {"summary": "Barriers for holes were compared with 18 photoemission values from three groups, mostly of simple oxides on GaN. A change of insulator within one group's values was 0.63 eV off, against 1.03 eV for predicting no change, but among the metal oxides alone it was hardly better than predicting no change. Barriers for electrons failed the same check (1.6 eV off, no better than no change), and oxynitrides, the interface's own dipole and the other properties are unchecked.", "properties": {"barrier for holes": {"bar": "missed, with an error in a change of 0.63 eV, where 0.5 was allowed and predicting no change gives 1.03", "least_change_taken_as_resolved": "0.65 eV"}}, "failed": {"barrier for electrons": "an error in a change of 1.63 eV, against a bar of 0.50 and 1.60 for predicting no change"}}, "known_limit": "Against 12 measured cases on GaN and SiC, ten of this method's conduction edges were within about 0.8 eV, as often high as low. MgO's was about 3 eV too low, and that of an oxide of Al and Ti 1.5 eV too high. So a change in the barrier for electrons between insulators was no better than predicting none.", "caveats": ["By our own rule, a cell is partly crystallised if its cations' strongest Bragg peak is over half a perfect crystal's. Glassy ones have 0.15 to 0.4 of it, and some lie between.", "The hybrid's gaps of these glasses can miss those of real films by about 2 eV either way. Silica's is 9.9 eV against a measured 8.9 (Afanas'ev and Stesmans, 2000), and MgO's barriers on GaN are 2.3 eV for holes and 0.1 for electrons, against a measured 1.2 and 2.8 (Supardan and colleagues, 2019)."], "quench_ps": 13.8, "partly_crystallised": false, "strongest_bragg_peak_of_the_cations": 0.195, "barriers_ev": {"electrons": 1.138, "holes": -0.07}, "r2scan_gap_at_one_k_point_ev": 1.455, "largest_force_left_ev_angstrom": 0.206, "structure_from_learned_potential": {"lattice_angstrom": [[9.567, 5.524, 0.0], [-9.567, 5.524, 0.0], [0.0, 0.0, 53.397]], "sites_fractional": [["Ga", 0.006, 0.5006, 0.5271], ["Ga", 0.1584, 0.8257, 0.5263], ["Ga", 0.0092, 0.0106, 0.5265], ["Ga", 0.1694, 0.3347, 0.5152], ["Ga", 0.3375, 0.6767, 0.527], ["Ga", 0.3506, 0.1598, 0.5259], ["Ga", 0.4905, 0.4904, 0.5276], ["Ga", 0.6708, 0.8357, 0.5276], ["Ga", 0.4922, 0.0157, 0.5252], ["Ga", 0.6739, 0.3441, 0.5304], ["Ga", 0.8303, 0.6655, 0.5153], ["Ga", 0.829, 0.1657, 0.5277], ["N", 0.1681, 0.6654, 0.5134], ["N", 0.3195, 0.9875, 0.5112], ["N", 0.1815, 0.1709, 0.5133], ["N", 0.3356, 0.5074, 0.513], ["N", 0.507, 0.8468, 0.5154], ["N", 0.5058, 0.3347, 0.5144], ["N", 0.6582, 0.6616, 0.514], ["N", 0.8368, 0.0023, 0.5145], ["N", 0.6678, 0.1757, 0.5149], ["N", 0.8395, 0.5015, 0.5133], ["N", 0.9969, 0.8377, 0.513], ["N", 0.9973, 0.3291, 0.5132], ["Ga", 0.1671, 0.6667, 0.4773], ["Ga", 0.3319, 0.9982, 0.4758], ["Ga", 0.1688, 0.1637, 0.476], ["Ga", 0.3371, 0.5048, 0.476], ["Ga", 0.5011, 0.8361, 0.4779], ["Ga", 0.5015, 0.3335, 0.4778], ["Ga", 0.6622, 0.6664, 0.4763], ["Ga", 0.8335, 0.0005, 0.4778], ["Ga", 0.6668, 0.1682, 0.4779], ["Ga", 0.8335, 0.4957, 0.4763], ["Ga", 0.0035, 0.837, 0.476], ["Ga", 0.9959, 0.3325, 0.4761], ["N", 0.0, 0.5, 0.4648], ["N", 0.1667, 0.8333, 0.4648], ["N", 0.0, 0.0, 0.4648], ["N", 0.1667, 0.3333, 0.4648], ["N", 0.3333, 0.6667, 0.4648], ["N", 0.3333, 0.1667, 0.4648], ["N", 0.5, 0.5, 0.4648], ["N", 0.6667, 0.8333, 0.4648], ["N", 0.5, 0.0, 0.4648], ["N", 0.6667, 0.3333, 0.4648], ["N", 0.8333, 0.6667, 0.4648], ["N", 0.8333, 0.1667, 0.4648], ["Ga", 0.0, 0.5, 0.4282], ["Ga", 0.1667, 0.8333, 0.4282], ["Ga", 0.0, 0.0, 0.4282], ["Ga", 0.1667, 0.3333, 0.4282], ["Ga", 0.3333, 0.6667, 0.4282], ["Ga", 0.3333, 0.1667, 0.4282], ["Ga", 0.5, 0.5, 0.4282], ["Ga", 0.6667, 0.8333, 0.4282], ["Ga", 0.5, 0.0, 0.4282], ["Ga", 0.6667, 0.3333, 0.4282], ["Ga", 0.8333, 0.6667, 0.4282], ["Ga", 0.8333, 0.1667, 0.4282], ["N", 0.1667, 0.6667, 0.4162], ["N", 0.3333, 1.0, 0.4162], ["N", 0.1667, 0.1667, 0.4162], ["N", 0.3333, 0.5, 0.4162], ["N", 0.5, 0.8333, 0.4162], ["N", 0.5, 0.3333, 0.4162], ["N", 0.6667, 0.6667, 0.4162], ["N", 0.8333, 1.0, 0.4162], ["N", 0.6667, 0.1667, 0.4162], ["N", 0.8333, 0.5, 0.4162], ["N", 0.0, 0.8333, 0.4162], ["N", 1.0, 0.3333, 0.4162], ["Ga", 0.1667, 0.6667, 0.3795], ["Ga", 0.3333, 1.0, 0.3795], ["Ga", 0.1667, 0.1667, 0.3795], ["Ga", 0.3333, 0.5, 0.3795], ["Ga", 0.5, 0.8333, 0.3795], ["Ga", 0.5, 0.3333, 0.3795], ["Ga", 0.6667, 0.6667, 0.3795], ["Ga", 0.8333, 1.0, 0.3795], ["Ga", 0.6667, 0.1667, 0.3795], ["Ga", 0.8333, 0.5, 0.3795], ["Ga", 0.0, 0.8333, 0.3795], ["Ga", 1.0, 0.3333, 0.3795], ["N", 0.0, 0.5, 0.3675], ["N", 0.1667, 0.8333, 0.3675], ["N", 0.0, 0.0, 0.3675], ["N", 0.1667, 0.3333, 0.3675], ["N", 0.3333, 0.6667, 0.3675], ["N", 0.3333, 0.1667, 0.3675], ["N", 0.5, 0.5, 0.3675], ["N", 0.6667, 0.8333, 0.3675], ["N", 0.5, 0.0, 0.3675], ["N", 0.6667, 0.3333, 0.3675], ["N", 0.8333, 0.6667, 0.3675], ["N", 0.8333, 0.1667, 0.3675], ["Ga", 0.0, 0.5, 0.3309], ["Ga", 0.1667, 0.8333, 0.3309], ["Ga", 0.0, 0.0, 0.3309], ["Ga", 0.1667, 0.3333, 0.3309], ["Ga", 0.3333, 0.6667, 0.3309], ["Ga", 0.3333, 0.1667, 0.3309], ["Ga", 0.5, 0.5, 0.3309], ["Ga", 0.6667, 0.8333, 0.3309], ["Ga", 0.5, 0.0, 0.3309], ["Ga", 0.6667, 0.3333, 0.3309], ["Ga", 0.8333, 0.6667, 0.3309], ["Ga", 0.8333, 0.1667, 0.3309], ["N", 0.1667, 0.6667, 0.3189], ["N", 0.3333, 1.0, 0.3189], ["N", 0.1667, 0.1667, 0.3189], ["N", 0.3333, 0.5, 0.3189], ["N", 0.5, 0.8333, 0.3189], ["N", 0.5, 0.3333, 0.3189], ["N", 0.6667, 0.6667, 0.3189], ["N", 0.8333, 1.0, 0.3189], ["N", 0.6667, 0.1667, 0.3189], ["N", 0.8333, 0.5, 0.3189], ["N", 0.0, 0.8333, 0.3189], ["N", 1.0, 0.3333, 0.3189], ["H", 0.3333, 1.0, 0.2998], ["H", 0.1667, 0.1667, 0.2998], ["H", 0.3333, 0.5, 0.2998], ["H", 0.5, 0.8333, 0.2998], ["H", 0.6667, 0.6667, 0.2998], ["H", 0.6667, 0.1667, 0.2998], ["H", 0.8333, 0.5, 0.2998], ["H", 0.0, 0.8333, 0.2998], ["H", 1.0, 0.3333, 0.2998], ["Ga", 0.006, 0.5044, 0.9985], ["Ga", 0.1687, 0.841, 0.9973], ["Ga", 0.9958, 0.9956, 0.0078], ["Ga", 0.1663, 0.3312, 0.007], ["Ga", 0.3415, 0.6671, 0.998], ["Ga", 0.3372, 0.1784, 0.9979], ["Ga", 0.5024, 0.4988, 0.0091], ["Ga", 0.6678, 0.8335, 0.9988], ["Ga", 0.4983, 0.9953, 0.9977], ["Ga", 0.669, 0.33, 0.9972], ["Ga", 0.8268, 0.6574, 0.9989], ["Ga", 0.8376, 0.1654, 0.9982], ["N", 0.1739, 0.6732, 0.0103], ["N", 0.3348, 0.0082, 0.0104], ["N", 0.1653, 0.1636, 0.013], ["N", 0.3331, 0.4978, 0.0132], ["N", 0.5017, 0.8318, 0.0119], ["N", 0.5059, 0.3332, 0.0128], ["N", 0.6676, 0.6676, 0.0131], ["N", 0.8323, 0.0003, 0.013], ["N", 0.6687, 0.1637, 0.0104], ["N", 0.8354, 0.4956, 0.0113], ["N", 0.996, 0.8277, 0.0115], ["N", 0.0017, 0.3354, 0.0121], ["Ga", 0.1678, 0.6679, 0.0474], ["Ga", 0.3341, 0.0004, 0.0473], ["Ga", 0.1685, 0.1662, 0.0504], ["Ga", 0.3331, 0.5023, 0.0505], ["Ga", 0.5002, 0.8338, 0.048], ["Ga", 0.5015, 0.3301, 0.0494], ["Ga", 0.6701, 0.6703, 0.0496], ["Ga", 0.8306, 0.0004, 0.0495], ["Ga", 0.6661, 0.1658, 0.0473], ["Ga", 0.833, 0.4984, 0.0478], ["Ga", 0.0001, 0.8296, 0.049], ["Ga", 0.9971, 0.3336, 0.0491], ["N", 0.0, 0.5, 0.0606], ["N", 0.1667, 0.8333, 0.0606], ["N", 0.0, 0.0, 0.0606], ["N", 0.1667, 0.3333, 0.0606], ["N", 0.3333, 0.6667, 0.0606], ["N", 0.3333, 0.1667, 0.0606], ["N", 0.5, 0.5, 0.0606], ["N", 0.6667, 0.8333, 0.0606], ["N", 0.5, 0.0, 0.0606], ["N", 0.6667, 0.3333, 0.0606], ["N", 0.8333, 0.6667, 0.0606], ["N", 0.8333, 0.1667, 0.0606], ["Ga", 0.0, 0.5, 0.0973], ["Ga", 0.1667, 0.8333, 0.0973], ["Ga", 0.0, 0.0, 0.0973], ["Ga", 0.1667, 0.3333, 0.0973], ["Ga", 0.3333, 0.6667, 0.0973], ["Ga", 0.3333, 0.1667, 0.0973], ["Ga", 0.5, 0.5, 0.0973], ["Ga", 0.6667, 0.8333, 0.0973], ["Ga", 0.5, 0.0, 0.0973], ["Ga", 0.6667, 0.3333, 0.0973], ["Ga", 0.8333, 0.6667, 0.0973], ["Ga", 0.8333, 0.1667, 0.0973], ["N", 0.1667, 0.6667, 0.1093], ["N", 0.3333, 1.0, 0.1093], ["N", 0.1667, 0.1667, 0.1093], ["N", 0.3333, 0.5, 0.1093], ["N", 0.5, 0.8333, 0.1093], ["N", 0.5, 0.3333, 0.1093], ["N", 0.6667, 0.6667, 0.1093], ["N", 0.8333, 1.0, 0.1093], ["N", 0.6667, 0.1667, 0.1093], ["N", 0.8333, 0.5, 0.1093], ["N", 0.0, 0.8333, 0.1093], ["N", 1.0, 0.3333, 0.1093], ["Ga", 0.1667, 0.6667, 0.1459], ["Ga", 0.3333, 1.0, 0.1459], ["Ga", 0.1667, 0.1667, 0.1459], ["Ga", 0.3333, 0.5, 0.1459], ["Ga", 0.5, 0.8333, 0.1459], ["Ga", 0.5, 0.3333, 0.1459], ["Ga", 0.6667, 0.6667, 0.1459], ["Ga", 0.8333, 1.0, 0.1459], ["Ga", 0.6667, 0.1667, 0.1459], ["Ga", 0.8333, 0.5, 0.1459], ["Ga", 0.0, 0.8333, 0.1459], ["Ga", 1.0, 0.3333, 0.1459], ["N", 0.0, 0.5, 0.1579], ["N", 0.1667, 0.8333, 0.1579], ["N", 0.0, 0.0, 0.1579], ["N", 0.1667, 0.3333, 0.1579], ["N", 0.3333, 0.6667, 0.1579], ["N", 0.3333, 0.1667, 0.1579], ["N", 0.5, 0.5, 0.1579], ["N", 0.6667, 0.8333, 0.1579], ["N", 0.5, 0.0, 0.1579], ["N", 0.6667, 0.3333, 0.1579], ["N", 0.8333, 0.6667, 0.1579], ["N", 0.8333, 0.1667, 0.1579], ["Ga", 0.0, 0.5, 0.1946], ["Ga", 0.1667, 0.8333, 0.1946], ["Ga", 0.0, 0.0, 0.1946], ["Ga", 0.1667, 0.3333, 0.1946], ["Ga", 0.3333, 0.6667, 0.1946], ["Ga", 0.3333, 0.1667, 0.1946], ["Ga", 0.5, 0.5, 0.1946], ["Ga", 0.6667, 0.8333, 0.1946], ["Ga", 0.5, 0.0, 0.1946], ["Ga", 0.6667, 0.3333, 0.1946], ["Ga", 0.8333, 0.6667, 0.1946], ["Ga", 0.8333, 0.1667, 0.1946], ["N", 0.1667, 0.6667, 0.2065], ["N", 0.3333, 1.0, 0.2065], ["N", 0.1667, 0.1667, 0.2065], ["N", 0.3333, 0.5, 0.2065], ["N", 0.5, 0.8333, 0.2065], ["N", 0.5, 0.3333, 0.2065], ["N", 0.6667, 0.6667, 0.2065], ["N", 0.8333, 1.0, 0.2065], ["N", 0.6667, 0.1667, 0.2065], ["N", 0.8333, 0.5, 0.2065], ["N", 0.0, 0.8333, 0.2065], ["N", 1.0, 0.3333, 0.2065], ["H", 0.3333, 1.0, 0.2256], ["H", 0.1667, 0.1667, 0.2256], ["H", 0.3333, 0.5, 0.2256], ["H", 0.5, 0.8333, 0.2256], ["H", 0.6667, 0.6667, 0.2256], ["H", 0.6667, 0.1667, 0.2256], ["H", 0.8333, 0.5, 0.2256], ["H", 0.0, 0.8333, 0.2256], ["H", 1.0, 0.3333, 0.2256], ["Ba", 0.9323, 0.4535, 0.6888], ["Ca", 0.702, 0.82, 0.6275], ["O", 0.8809, 0.5626, 0.6537], ["Ba", 0.7487, 0.9904, 0.8866], ["O", 0.5301, 0.2951, 0.7504], ["Ba", 0.6717, 0.5642, 0.6665], ["Ca", 0.9244, 0.2245, 0.7671], ["O", 0.8722, 0.7864, 0.8565], ["O", 0.5513, 0.4077, 0.9007], ["Ba", 0.544, 0.9861, 0.5887], ["O", 0.5926, 0.7424, 0.7892], ["O", 0.3438, 0.7542, 0.7556], ["Ca", 0.0313, 0.5914, 0.8877], ["O", 0.1154, 0.1817, 0.778], ["O", 0.7847, 0.0641, 0.6174], ["O", 0.7102, 0.4064, 0.5628], ["O", 0.3716, 0.4092, 0.6787], ["O", 0.5942, 0.5803, 0.6163], ["O", 0.1581, 0.6849, 0.7016], ["O", 0.2258, 0.6308, 0.9095], ["Ca", 0.3675, 0.7512, 0.7152], ["Ba", 0.1731, 0.3344, 0.574], ["O", 0.437, 0.1049, 0.5532], ["Ca", 0.9822, 0.7772, 0.638], ["Ba", 0.6304, 0.172, 0.7244], ["O", 0.1554, 0.858, 0.9636], ["Ca", 0.8456, 0.4899, 0.9422], ["O", 0.0251, 0.5047, 0.9645], ["O", 0.7599, 0.0122, 0.7483], ["O", 0.3447, 0.4304, 0.74], ["Ba", 0.7562, 0.9305, 0.7019], ["Ba", 0.2917, 0.302, 0.8832], ["Ba", 0.2064, 0.0054, 0.5912], ["O", 0.0508, 0.0542, 0.5594], ["Ba", 0.7816, 0.7728, 0.761], ["O", 0.334, 0.2483, 0.9672], ["Ba", 0.5628, 0.9483, 0.7789], ["O", 0.4407, 0.456, 0.5606], ["O", 0.4744, 0.7742, 0.6174], ["Ba", 0.0669, 0.6057, 0.7589], ["O", 0.6958, 0.8341, 0.9661], ["Ba", 0.6749, 0.2843, 0.8821], ["O", 0.1532, 0.0817, 0.9074], ["Ba", 0.9792, 0.6677, 0.8284], ["O", 0.2224, 0.1461, 0.8494], ["O", 0.8783, 0.3712, 0.7403], ["Ba", 0.0596, 0.334, 0.937], ["O", 0.5586, 0.8488, 0.859], ["Ba", 0.8625, 0.6895, 0.5748], ["O", 0.5304, 0.9352, 0.691], ["Ba", 0.7298, 0.8596, 0.829], ["O", 0.1191, 0.7998, 0.5594], ["Ba", 0.0595, 0.8597, 0.7005], ["O", 0.1613, 0.9492, 0.6603], ["O", 0.872, 0.6209, 0.7826], ["O", 0.2588, 0.2585, 0.6131], ["O", 0.7425, 0.2145, 0.7912], ["Ba", 0.5428, 0.4887, 0.9459], ["Ba", 0.3121, 0.8291, 0.6481], ["Ca", 0.6822, 0.1468, 0.9441], ["Ba", 0.1602, 0.3105, 0.707], ["O", 0.8147, 0.1572, 0.5617], ["O", 0.6944, 0.8138, 0.5613], ["Ba", 0.3416, 0.5442, 0.7795], ["Ba", 0.3737, 0.1877, 0.6677], ["O", 0.8467, 0.3163, 0.9162], ["Ca", 0.2895, 0.2084, 0.7526], ["O", 0.4878, 0.9715, 0.9639], ["O", 0.5458, 0.9985, 0.9101], ["O", 0.2028, 0.1116, 0.7143], ["Ca", 0.1008, 0.1683, 0.819], ["O", 0.8298, 0.8456, 0.6619], ["O", 0.6234, 0.3188, 0.6896], ["O", 0.9188, 0.2017, 0.6782], ["O", 0.913, 0.873, 0.6072], ["O", 0.1515, 0.7843, 0.6135], ["Ca", 0.098, 0.9425, 0.8717], ["Ca", 0.3741, 0.8126, 0.8818], ["Ca", 0.7317, 0.6429, 0.888], ["O", 0.7932, 0.6273, 0.9659], ["Ca", 0.7334, 0.3879, 0.7722], ["O", 0.0659, 0.445, 0.7944], ["Ba", 0.0114, 0.1067, 0.643], ["O", 0.4914, 0.1092, 0.6236], ["O", 0.6494, 0.3167, 0.963], ["Ba", 0.6767, 0.1312, 0.6559], ["Ca", 0.8607, 0.0042, 0.5808], ["O", 0.71, 0.6714, 0.717], ["O", 0.8715, 0.1692, 0.965], ["Ca", 0.207, 0.6963, 0.9476], ["Ba", 0.3294, 0.4953, 0.6357], ["Ba", 0.516, 0.3377, 0.5959], ["Ca", 0.8927, 0.3116, 0.8229], ["Ca", 0.5067, 0.6558, 0.5825], ["O", 0.6825, 0.7744, 0.9131], ["Ba", 0.9089, 0.8535, 0.9402], ["O", 0.9043, 0.1267, 0.8365], ["Ca", 0.5318, 0.4466, 0.7199], ["O", 0.3581, 0.6386, 0.9648], ["O", 0.3593, 0.6961, 0.5607], ["O", 0.9002, 0.6484, 0.9117], ["O", 0.1253, 0.453, 0.6082], ["Ba", 0.3349, 0.0676, 0.9372], ["O", 0.0206, 0.4822, 0.5602], ["Ba", 0.8678, 0.3431, 0.5954], ["Ca", 0.536, 0.8144, 0.94], ["Ca", 0.178, 0.6569, 0.5844], ["O", 0.1714, 0.7877, 0.8658], ["O", 0.8763, 0.4504, 0.8546]]}, "structure_after_r2scan": {"lattice_angstrom": [[9.567, 5.524, 0.0], [-9.567, 5.524, 0.0], [0.0, 0.0, 53.397]], "sites_fractional": [["Ga", 0.0048, 0.5027, 0.5274], ["Ga", 0.1664, 0.8291, 0.5268], ["Ga", 0.0069, 0.0058, 0.5273], ["Ga", 0.1704, 0.3352, 0.5161], ["Ga", 0.3354, 0.6725, 0.5264], ["Ga", 0.3508, 0.1608, 0.5263], ["Ga", 0.4892, 0.4875, 0.5275], ["Ga", 0.6667, 0.8355, 0.5277], ["Ga", 0.493, 0.0173, 0.5251], ["Ga", 0.6711, 0.342, 0.5309], ["Ga", 0.828, 0.6642, 0.5169], ["Ga", 0.8319, 0.1661, 0.528], ["N", 0.1676, 0.6653, 0.5132], ["N", 0.322, 0.991, 0.5109], ["N", 0.1788, 0.1689, 0.514], ["N", 0.3366, 0.5056, 0.5124], ["N", 0.5039, 0.8461, 0.5152], ["N", 0.5055, 0.3338, 0.514], ["N", 0.6572, 0.6619, 0.5143], ["N", 0.8364, 0.0008, 0.5146], ["N", 0.6706, 0.1757, 0.515], ["N", 0.8373, 0.5006, 0.5134], ["N", 0.9982, 0.8345, 0.5139], ["N", 0.9991, 0.3318, 0.5136], ["Ga", 0.1669, 0.6667, 0.4774], ["Ga", 0.3321, 0.9985, 0.4758], ["Ga", 0.1688, 0.1637, 0.4766], ["Ga", 0.3368, 0.5041, 0.476], ["Ga", 0.5007, 0.8363, 0.4781], ["Ga", 0.5016, 0.3334, 0.4778], ["Ga", 0.6623, 0.6663, 0.4768], ["Ga", 0.8334, 0.0003, 0.4781], ["Ga", 0.6673, 0.1686, 0.4782], ["Ga", 0.8333, 0.4964, 0.4768], ["Ga", 0.0031, 0.836, 0.4768], ["Ga", 0.9963, 0.333, 0.4766], ["N", 0.0, 0.5, 0.4648], ["N", 0.1667, 0.8333, 0.4648], ["N", 0.0, 0.0, 0.4648], ["N", 0.1667, 0.3333, 0.4648], ["N", 0.3333, 0.6667, 0.4648], ["N", 0.3333, 0.1667, 0.4648], ["N", 0.5, 0.5, 0.4648], ["N", 0.6667, 0.8333, 0.4648], ["N", 0.5, 0.0, 0.4648], ["N", 0.6667, 0.3333, 0.4648], ["N", 0.8333, 0.6667, 0.4648], ["N", 0.8333, 0.1667, 0.4648], ["Ga", 0.0, 0.5, 0.4282], ["Ga", 0.1667, 0.8333, 0.4282], ["Ga", 0.0, 0.0, 0.4282], ["Ga", 0.1667, 0.3333, 0.4282], ["Ga", 0.3333, 0.6667, 0.4282], ["Ga", 0.3333, 0.1667, 0.4282], ["Ga", 0.5, 0.5, 0.4282], ["Ga", 0.6667, 0.8333, 0.4282], ["Ga", 0.5, 0.0, 0.4282], ["Ga", 0.6667, 0.3333, 0.4282], ["Ga", 0.8333, 0.6667, 0.4282], ["Ga", 0.8333, 0.1667, 0.4282], ["N", 0.1667, 0.6667, 0.4162], ["N", 0.3333, 1.0, 0.4162], ["N", 0.1667, 0.1667, 0.4162], ["N", 0.3333, 0.5, 0.4162], ["N", 0.5, 0.8333, 0.4162], ["N", 0.5, 0.3333, 0.4162], ["N", 0.6667, 0.6667, 0.4162], ["N", 0.8333, 1.0, 0.4162], ["N", 0.6667, 0.1667, 0.4162], ["N", 0.8333, 0.5, 0.4162], ["N", 0.0, 0.8333, 0.4162], ["N", 1.0, 0.3333, 0.4162], ["Ga", 0.1667, 0.6667, 0.3795], ["Ga", 0.3333, 1.0, 0.3795], ["Ga", 0.1667, 0.1667, 0.3795], ["Ga", 0.3333, 0.5, 0.3795], ["Ga", 0.5, 0.8333, 0.3795], ["Ga", 0.5, 0.3333, 0.3795], ["Ga", 0.6667, 0.6667, 0.3795], ["Ga", 0.8333, 1.0, 0.3795], ["Ga", 0.6667, 0.1667, 0.3795], ["Ga", 0.8333, 0.5, 0.3795], ["Ga", 0.0, 0.8333, 0.3795], ["Ga", 1.0, 0.3333, 0.3795], ["N", 0.0, 0.5, 0.3675], ["N", 0.1667, 0.8333, 0.3675], ["N", 0.0, 0.0, 0.3675], ["N", 0.1667, 0.3333, 0.3675], ["N", 0.3333, 0.6667, 0.3675], ["N", 0.3333, 0.1667, 0.3675], ["N", 0.5, 0.5, 0.3675], ["N", 0.6667, 0.8333, 0.3675], ["N", 0.5, 0.0, 0.3675], ["N", 0.6667, 0.3333, 0.3675], ["N", 0.8333, 0.6667, 0.3675], ["N", 0.8333, 0.1667, 0.3675], ["Ga", 0.0, 0.5, 0.3309], ["Ga", 0.1667, 0.8333, 0.3309], ["Ga", 0.0, 0.0, 0.3309], ["Ga", 0.1667, 0.3333, 0.3309], ["Ga", 0.3333, 0.6667, 0.3309], ["Ga", 0.3333, 0.1667, 0.3309], ["Ga", 0.5, 0.5, 0.3309], ["Ga", 0.6667, 0.8333, 0.3309], ["Ga", 0.5, 0.0, 0.3309], ["Ga", 0.6667, 0.3333, 0.3309], ["Ga", 0.8333, 0.6667, 0.3309], ["Ga", 0.8333, 0.1667, 0.3309], ["N", 0.1667, 0.6667, 0.3189], ["N", 0.3333, 1.0, 0.3189], ["N", 0.1667, 0.1667, 0.3189], ["N", 0.3333, 0.5, 0.3189], ["N", 0.5, 0.8333, 0.3189], ["N", 0.5, 0.3333, 0.3189], ["N", 0.6667, 0.6667, 0.3189], ["N", 0.8333, 1.0, 0.3189], ["N", 0.6667, 0.1667, 0.3189], ["N", 0.8333, 0.5, 0.3189], ["N", 0.0, 0.8333, 0.3189], ["N", 1.0, 0.3333, 0.3189], ["H", 0.3333, 1.0, 0.2998], ["H", 0.1667, 0.1667, 0.2998], ["H", 0.3333, 0.5, 0.2998], ["H", 0.5, 0.8333, 0.2998], ["H", 0.6667, 0.6667, 0.2998], ["H", 0.6667, 0.1667, 0.2998], ["H", 0.8333, 0.5, 0.2998], ["H", 0.0, 0.8333, 0.2998], ["H", 1.0, 0.3333, 0.2998], ["Ga", 0.006, 0.5021, 0.9978], ["Ga", 0.1676, 0.8446, 0.9975], ["Ga", 0.9938, 0.9938, 0.008], ["Ga", 0.1837, 0.3255, 0.9995], ["Ga", 0.3385, 0.6675, 0.9975], ["Ga", 0.3292, 0.1797, 0.0006], ["Ga", 0.5016, 0.4999, 0.008], ["Ga", 0.6641, 0.8325, 0.9984], ["Ga", 0.4982, 0.9978, 0.9977], ["Ga", 0.6656, 0.3299, 0.9972], ["Ga", 0.8275, 0.658, 0.9989], ["Ga", 0.8413, 0.1676, 0.9974], ["N", 0.1717, 0.6747, 0.0099], ["N", 0.3351, 0.0108, 0.0106], ["N", 0.1594, 0.1578, 0.0151], ["N", 0.3336, 0.4999, 0.0126], ["N", 0.4992, 0.8329, 0.0117], ["N", 0.5036, 0.3333, 0.0129], ["N", 0.6678, 0.668, 0.0129], ["N", 0.8296, 0.9986, 0.0124], ["N", 0.6707, 0.1657, 0.0102], ["N", 0.8346, 0.4945, 0.0111], ["N", 0.9949, 0.8265, 0.012], ["N", 0.0134, 0.3353, 0.0098], ["Ga", 0.1675, 0.6679, 0.047], ["Ga", 0.3341, 0.001, 0.0475], ["Ga", 0.1672, 0.1674, 0.0507], ["Ga", 0.331, 0.5008, 0.0493], ["Ga", 0.4994, 0.8335, 0.0478], ["Ga", 0.5016, 0.3313, 0.0495], ["Ga", 0.6693, 0.6696, 0.0493], ["Ga", 0.8301, 0.0004, 0.049], ["Ga", 0.6669, 0.1663, 0.0471], ["Ga", 0.8334, 0.4982, 0.0475], ["Ga", 0.9999, 0.8298, 0.049], ["Ga", 0.0016, 0.3338, 0.0471], ["N", 0.0, 0.5, 0.0606], ["N", 0.1667, 0.8333, 0.0606], ["N", 0.0, 0.0, 0.0606], ["N", 0.1667, 0.3333, 0.0606], ["N", 0.3333, 0.6667, 0.0606], ["N", 0.3333, 0.1667, 0.0606], ["N", 0.5, 0.5, 0.0606], ["N", 0.6667, 0.8333, 0.0606], ["N", 0.5, 0.0, 0.0606], ["N", 0.6667, 0.3333, 0.0606], ["N", 0.8333, 0.6667, 0.0606], ["N", 0.8333, 0.1667, 0.0606], ["Ga", 0.0, 0.5, 0.0973], ["Ga", 0.1667, 0.8333, 0.0973], ["Ga", 0.0, 0.0, 0.0973], ["Ga", 0.1667, 0.3333, 0.0973], ["Ga", 0.3333, 0.6667, 0.0973], ["Ga", 0.3333, 0.1667, 0.0973], ["Ga", 0.5, 0.5, 0.0973], ["Ga", 0.6667, 0.8333, 0.0973], ["Ga", 0.5, 0.0, 0.0973], ["Ga", 0.6667, 0.3333, 0.0973], ["Ga", 0.8333, 0.6667, 0.0973], ["Ga", 0.8333, 0.1667, 0.0973], ["N", 0.1667, 0.6667, 0.1093], ["N", 0.3333, 1.0, 0.1093], ["N", 0.1667, 0.1667, 0.1093], ["N", 0.3333, 0.5, 0.1093], ["N", 0.5, 0.8333, 0.1093], ["N", 0.5, 0.3333, 0.1093], ["N", 0.6667, 0.6667, 0.1093], ["N", 0.8333, 1.0, 0.1093], ["N", 0.6667, 0.1667, 0.1093], ["N", 0.8333, 0.5, 0.1093], ["N", 0.0, 0.8333, 0.1093], ["N", 1.0, 0.3333, 0.1093], ["Ga", 0.1667, 0.6667, 0.1459], ["Ga", 0.3333, 1.0, 0.1459], ["Ga", 0.1667, 0.1667, 0.1459], ["Ga", 0.3333, 0.5, 0.1459], ["Ga", 0.5, 0.8333, 0.1459], ["Ga", 0.5, 0.3333, 0.1459], ["Ga", 0.6667, 0.6667, 0.1459], ["Ga", 0.8333, 1.0, 0.1459], ["Ga", 0.6667, 0.1667, 0.1459], ["Ga", 0.8333, 0.5, 0.1459], ["Ga", 0.0, 0.8333, 0.1459], ["Ga", 1.0, 0.3333, 0.1459], ["N", 0.0, 0.5, 0.1579], ["N", 0.1667, 0.8333, 0.1579], ["N", 0.0, 0.0, 0.1579], ["N", 0.1667, 0.3333, 0.1579], ["N", 0.3333, 0.6667, 0.1579], ["N", 0.3333, 0.1667, 0.1579], ["N", 0.5, 0.5, 0.1579], ["N", 0.6667, 0.8333, 0.1579], ["N", 0.5, 0.0, 0.1579], ["N", 0.6667, 0.3333, 0.1579], ["N", 0.8333, 0.6667, 0.1579], ["N", 0.8333, 0.1667, 0.1579], ["Ga", 0.0, 0.5, 0.1946], ["Ga", 0.1667, 0.8333, 0.1946], ["Ga", 0.0, 0.0, 0.1946], ["Ga", 0.1667, 0.3333, 0.1946], ["Ga", 0.3333, 0.6667, 0.1946], ["Ga", 0.3333, 0.1667, 0.1946], ["Ga", 0.5, 0.5, 0.1946], ["Ga", 0.6667, 0.8333, 0.1946], ["Ga", 0.5, 0.0, 0.1946], ["Ga", 0.6667, 0.3333, 0.1946], ["Ga", 0.8333, 0.6667, 0.1946], ["Ga", 0.8333, 0.1667, 0.1946], ["N", 0.1667, 0.6667, 0.2065], ["N", 0.3333, 1.0, 0.2065], ["N", 0.1667, 0.1667, 0.2065], ["N", 0.3333, 0.5, 0.2065], ["N", 0.5, 0.8333, 0.2065], ["N", 0.5, 0.3333, 0.2065], ["N", 0.6667, 0.6667, 0.2065], ["N", 0.8333, 1.0, 0.2065], ["N", 0.6667, 0.1667, 0.2065], ["N", 0.8333, 0.5, 0.2065], ["N", 0.0, 0.8333, 0.2065], ["N", 1.0, 0.3333, 0.2065], ["H", 0.3333, 1.0, 0.2256], ["H", 0.1667, 0.1667, 0.2256], ["H", 0.3333, 0.5, 0.2256], ["H", 0.5, 0.8333, 0.2256], ["H", 0.6667, 0.6667, 0.2256], ["H", 0.6667, 0.1667, 0.2256], ["H", 0.8333, 0.5, 0.2256], ["H", 0.0, 0.8333, 0.2256], ["H", 1.0, 0.3333, 0.2256], ["Ba", 0.8915, 0.4264, 0.6911], ["Ca", 0.6702, 0.7973, 0.6279], ["O", 0.8373, 0.524, 0.6539], ["Ba", 0.7468, 0.0042, 0.8861], ["O", 0.4885, 0.2687, 0.7516], ["Ba", 0.6313, 0.5319, 0.6693], ["Ca", 0.8861, 0.1936, 0.7687], ["O", 0.8624, 0.8069, 0.858], ["O", 0.5501, 0.4239, 0.9015], ["Ba", 0.5313, 0.9722, 0.5876], ["O", 0.5774, 0.7404, 0.7903], ["O", 0.3121, 0.7394, 0.7574], ["Ca", 0.0297, 0.612, 0.8873], ["O", 0.0424, 0.1036, 0.7789], ["O", 0.7539, 0.0419, 0.6178], ["O", 0.7046, 0.4076, 0.563], ["O", 0.341, 0.3829, 0.6827], ["O", 0.5572, 0.5574, 0.6191], ["O", 0.0991, 0.6619, 0.7077], ["O", 0.2263, 0.6559, 0.9093], ["Ca", 0.3178, 0.7512, 0.7167], ["Ba", 0.1611, 0.3177, 0.574], ["O", 0.4452, 0.1124, 0.5525], ["Ca", 0.9389, 0.7432, 0.6392], ["Ba", 0.5981, 0.1502, 0.7263], ["O", 0.1558, 0.8776, 0.9642], ["Ca", 0.8301, 0.4942, 0.9417], ["O", 0.0135, 0.5109, 0.9636], ["O", 0.7128, 0.9936, 0.748], ["O", 0.291, 0.3886, 0.7443], ["Ba", 0.6984, 0.8979, 0.7024], ["Ba", 0.292, 0.3239, 0.8825], ["Ba", 0.1935, 0.9955, 0.5961], ["O", 0.0412, 0.0346, 0.5606], ["Ba", 0.7745, 0.783, 0.7632], ["O", 0.2906, 0.2784, 0.974], ["Ba", 0.5267, 0.9337, 0.7814], ["O", 0.4318, 0.4402, 0.56], ["O", 0.4331, 0.7493, 0.6145], ["Ba", 0.0353, 0.5737, 0.7607], ["O", 0.6729, 0.8225, 0.9653], ["Ba", 0.6657, 0.2928, 0.8828], ["O", 0.1592, 0.1007, 0.9082], ["Ba", 0.9566, 0.6853, 0.8291], ["O", 0.2065, 0.1719, 0.8488], ["O", 0.8445, 0.3461, 0.7422], ["Ba", 0.0539, 0.3435, 0.9365], ["O", 0.5513, 0.87, 0.8594], ["Ba", 0.9002, 0.6879, 0.5761], ["O", 0.4751, 0.9164, 0.6894], ["Ba", 0.7185, 0.8741, 0.8292], ["O", 0.1575, 0.8189, 0.5602], ["Ba", 0.0012, 0.8298, 0.7011], ["O", 0.121, 0.9211, 0.66], ["O", 0.8487, 0.5988, 0.7837], ["O", 0.2421, 0.2449, 0.612], ["O", 0.7169, 0.2022, 0.7931], ["Ba", 0.5481, 0.5482, 0.9447], ["Ba", 0.286, 0.8191, 0.6465], ["Ca", 0.6776, 0.1569, 0.9442], ["Ba", 0.1172, 0.2832, 0.709], ["O", 0.8333, 0.1651, 0.562], ["O", 0.6747, 0.817, 0.5617], ["Ba", 0.3257, 0.5378, 0.7813], ["Ba", 0.333, 0.1521, 0.6761], ["O", 0.84, 0.3239, 0.9168], ["Ca", 0.2376, 0.1672, 0.7554], ["O", 0.4827, 0.9809, 0.964], ["O", 0.5378, 0.0174, 0.9105], ["O", 0.1611, 0.0813, 0.7154], ["Ca", 0.075, 0.192, 0.8181], ["O", 0.7885, 0.8157, 0.6634], ["O", 0.5985, 0.2907, 0.6894], ["O", 0.878, 0.1706, 0.6796], ["O", 0.8846, 0.8553, 0.609], ["O", 0.0881, 0.7376, 0.6117], ["Ca", 0.0935, 0.9676, 0.8709], ["Ca", 0.3673, 0.8379, 0.8814], ["Ca", 0.7289, 0.6525, 0.8881], ["O", 0.795, 0.6401, 0.9658], ["Ca", 0.6935, 0.3674, 0.7738], ["O", 0.0554, 0.3848, 0.7984], ["Ba", 0.9739, 0.0745, 0.6452], ["O", 0.4455, 0.0668, 0.6226], ["O", 0.6335, 0.3176, 0.9634], ["Ba", 0.6454, 0.1238, 0.6559], ["Ca", 0.8493, 0.9919, 0.5819], ["O", 0.6723, 0.6561, 0.72], ["O", 0.8647, 0.1653, 0.9638], ["Ca", 0.1942, 0.7072, 0.9474], ["Ba", 0.3042, 0.4691, 0.6368], ["Ba", 0.5074, 0.3287, 0.5964], ["Ca", 0.8695, 0.311, 0.8249], ["Ca", 0.4973, 0.6396, 0.5822], ["O", 0.6672, 0.7709, 0.9141], ["Ba", 0.9099, 0.8661, 0.9401], ["O", 0.8809, 0.1331, 0.8414], ["Ca", 0.487, 0.4314, 0.7244], ["O", 0.3465, 0.6452, 0.9637], ["O", 0.349, 0.6692, 0.5597], ["O", 0.8986, 0.6632, 0.9125], ["O", 0.1123, 0.4379, 0.6076], ["Ba", 0.338, 0.0999, 0.9388], ["O", 0.0099, 0.5004, 0.561], ["Ba", 0.8628, 0.3432, 0.5962], ["Ca", 0.5217, 0.8304, 0.9389], ["Ca", 0.1866, 0.6499, 0.5861], ["O", 0.161, 0.8077, 0.8651], ["O", 0.8644, 0.4686, 0.8554]]}, "definitions": "The barrier for holes is the channel's valence edge less the insulator's, and that for electrons is the insulator's conduction edge less the channel's. By our own rule, the glass's valence edge passes over one filled level for every 20 anions, which in oxides usually puts it 0.2 to 0.7 eV under the highest, and with nitrogen can put it further. Its conduction edge passes over up to as many empty levels that are spread over fewer than ten atoms.", "run_times": ["r²SCAN and HSE06 on the channel's crystal (4 atoms): 11 s on 16 vCPUs (Intel Xeon).", "melt, quench and vibrations of the glass with PET-MAD, 6 runs (96 atoms): 1,419 to 2,198 s each on 4 vCPUs (AMD EPYC).", "r²SCAN relaxation of the glass in the DFT code, 6 runs (96 atoms): 370 to 1,364 s each on 16 vCPUs (Intel Xeon).", "levels of the glass in the DFT code, once with HSE06 and twice with dielectric-dependent PBE0, 6 runs (96 atoms): 378 to 647 s each on 16 vCPUs (Intel Xeon).", "melt and quench of the insulator on the channel with PET-MAD, 10 runs (277 atoms): 812 to 1,783 s each on 16 vCPUs (AMD EPYC).", "r²SCAN relaxation of the stack in the DFT code, 10 runs (367 atoms): 680 to 2,554 s each on 16 vCPUs (Intel Xeon)."]}